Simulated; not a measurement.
{"formula": "Pb3Zn3(TeO6)(PO4)2", "space_group": "P321", "property": "piezoelectric response", "method": {"name": "r²SCAN, from the Berry phases and stresses of strained cells, the Born charges and the vibrations at Γ, at 0 K", "program": "dft", "known_error": "In our tests of r²SCAN on three crystals like wurtzite, d₃₃ was 2 to 20% from the measured one, and a soft crystal's coefficients, or those whose electrons' and atoms' parts largely cancel, can be much further off."}, "notes": ["The coefficients are the independent ones of one domain, in Voigt's notation, with x along a and y in the plane of a and b. e is for a held strain, and d for a free crystal. Both change sign in the inverted crystal.", "The values leave out spin–orbit coupling.", "The remaining notes are on the crystal's structure and ground state.", "The gap in r²SCAN is typically 20 to 30% too narrow, by our tests.", "With spin–orbit coupling a gap in r²SCAN is usually too narrow, so it needn't be nearer the real one than the gap without."], "values": {"largest_longitudinal_e_C_per_m2": 0.47, "largest_longitudinal_d_pC_per_N": 7.4, "largest_shear_d_pC_per_N": 16.5, "size_of_hydrostatic_d_pC_per_N": 0.0, "largest_longitudinal_g_mV_m_per_N": 36.1, "largest_thickness_coupling_k2_percent": 0.9, "largest_shear_thickness_coupling_k2_percent": 4.3, "largest_clamped_film_e31f_C_per_m2": 0.88, "largest_harvesting_figure_GPa": 3.9, "e_C_per_m2": {"e11": 0.47, "e14": 0.33}, "d_pC_per_N": {"d11": 7.4, "d14": 10.5}, "elastic_constants_GPa": {"C11": 124, "C12": 57.2, "C13": 68.4, "C33": 148, "C44": 34.3, "C14": -2.0}}, "structure": {"cell": {"a": 8.402, "c": 5.195}, "sites": [["Pb", "3e", 0.4063, 0, 0], ["Zn", "3f", 0.7506, 0, 0.5], ["P", "2d", "1/3", "2/3", 0.4526], ["Te", "1a", 0, 0, 0], ["O", "2d", "1/3", "2/3", 0.7458], ["O", "6g", 0.0923, 0.2165, 0.7883], ["O", "6g", 0.2007, 0.7269, 0.3382]], "relaxed_in": "r²SCAN", "starting_structure": "a measured one from the Crystallography Open Database"}, "ground_state": {"method": "r²SCAN", "program": "dft", "energy_above_hull_meV_per_atom": 0, "magnetic_order": "none"}, "notes_on_the_results": {"notes": ["The longitudinal e is largest in size along a, at +0.47 C/m². Of that, +0.16 comes from the electrons with the atoms held, and +0.31 from the atoms' shifts, to which the vibration at 43 cm⁻¹ (78% Pb and 13% O, by kinetic energy) gives +0.22.", "A plate's most nearly longitudinal thickness vibration has a coupling k² of up to 0.9%, with the plate's normal along a. Along it, the static permittivity with the cell held is 22.0, and the stiffness against stretching is 124 GPa. A shear thickness vibration's k² is up to 4.3%, with the normal along (x, y, z) = (0.00, 0.93, 0.36). Its motion is along (x, y, z) = (1.00, 0.00, 0.00), with an e of 0.52 C/m² in size and a stiffness at zero field of 32.1 GPa. The static permittivity along that normal is 21.1.", "In a film that its substrate holds in the plane, the transverse coefficient e₃₁,f, which is the charge on its faces for a stretch in the plane, is up to 0.88 C/m² in size, with the film's normal along a. With that normal, e₃₁,f is −0.88 C/m² for a stretch along (x, y, z) = (0.00, 0.88, −0.48), against −0.08 for one across that. Of the −0.88, −0.21 comes from the electrons with the atoms held, and −0.67 from the atoms' shifts, to which the vibration at 43 cm⁻¹ (78% Pb and 13% O, by kinetic energy) gives −0.78. The harvesting figure e₃₁,f²/ε is up to 3.9 GPa, with the normal along a, where the film's relative permittivity is 22.2.", "In size, the largest longitudinal d is 7.4 pC/N, along a. The largest voltage coefficient g of a plate with electrodes on its faces, which is d over the free crystal's permittivity, both along its normal, is 36.1 mV m/N, along a. The largest shear coefficient of any cut is 16.5 pC/N in size, with the field along (x, y, z) = (0.00, 0.95, 0.30), and the shear in a plane that contains the field. The crystal isn't polar, so an equal pressure on all sides gives no polarisation."]}, "run_times": {"this_property": ["r²SCAN DFPT Γ-point phonons, permittivity and Born charges with their ground state (23 atoms, 36 k-points, further k-points of its own for the field's response): 66 s on 16 vCPUs (AMD EPYC).", "r²SCAN single point with Berry-phase polarisation, 5 runs (23 atoms, 45 k-points): 20 to 33 s each on 4 vCPUs (AMD EPYC), summing to 2.4 min.", "Together these used 27 vCPU-minutes."]}}